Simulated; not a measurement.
{"property": "core-level binding energies and their shifts (XPS)", "surface": "bare cubic TaN(100), distorted", "species": "Si(OEt)4 (tetraethoxysilane), adsorbed whole. 3 of its O are each bonded to 1 Ta of the surface; its Si is bonded to 1 N of the surface.", "series": ["Core levels after adsorption of the compounds SiX4 on bare cubic TaN(100), distorted, changing the ligands"], "slab": "The slab was cut from the bulk crystal, with 3 atomic layers. The lowest is held at the bulk's places. The best arrangements from annealing with the learned potential PET-MAD-S were at most 0.01 eV lower in DFT. Here its cell has 48 Ta, 48 N, Si, 8 C, 4 O and 20 H in all, on 1.54 nm², which makes 0.65 of the added species per nm². Real cubic TaN has vacancies. This perfect, thin slab distorts, which lifts one top N in four and lowers the energy by about 0.17 eV for each top Ta. That pattern is this cell's, not a measured one, and an adsorbate can change it. The clean face is metastable, as a rearranged form of a slab of 64 atoms lies about 0.9 eV lower in r²SCAN+rVV10.", "definition": "A binding energy is the energy that takes one electron out of that atom's core shell, with the other electrons relaxed and the nuclei held, as in the main line of an X-ray photoelectron spectrum (XPS). It counts from the Fermi level. For a shift from a gas, the clean face's work function is added. A shift is this line less the other, so that a positive one is a higher binding energy. Its initial-state part is the change in the depth of the shell's Kohn–Sham level without a hole, and its final-state part is the rest, which is negative where the hole is better screened. Satellites, multiplets and vibrations are left out.", "method": "Plane-wave PAW DFT in VASP 6.6.1, in r²SCAN, RPBE and PBEsol, all on that one structure, with a cutoff of 450 eV, real-space projectors, Gaussian smearing of 0.15 eV, a Γ-centred 3×3 mesh, and the Coulomb kernel cut off across the vacuum. The PAW files are Ta_pv, N_GW, Si_GW, C, O and H. Each energy is the difference of two self-consistent total energies, with and without the hole (ΔSCF). The hole is spherical and has no spin, and the rest of the core is frozen. The runs have no spin. The electron goes to the Fermi level. Our own classical correction, for a charge and its mirror image with the calculated dipole, takes out the repulsion of the hole's periodic images. Charges are Bader's, from critic2, and count the hole's own. They're only a rough guide to a shift, since a hole makes its atom's basin swell, and the border between two atoms of one element moves easily. So a species' gain of Bader electrons overstates what the hole draws from the slab, most of all where its atom is bonded to the surface. A bond here is a distance within about 0.4 Å of the sum of two covalent radii.", "scale": "The calculation gives only differences, so each functional is made to match one measured line of each element, which no shift depends on: Si 2p3/2 at 107.1 eV in SiH4 gas (our estimate from the 107.3 eV that Ozaki et al., 2016 give for Si 2p, which we take for the doublet's centre); O 1s at 539.9 eV in H2O gas (as given by Ozaki et al., 2016); C 1s at 290.84 eV in CH4 gas (as given by Wang and Chong, 2025); Ta 4f7/2 at 21.6 eV from the Fermi level in tantalum (as given by the X-Ray Data Booklet); N 1s at 405.52 eV in NH3 gas (as given by Jana and Herbert, 2023).", "known_errors": "Our lab check was on faces of metals, clean and with atoms or small molecules. r²SCAN missed 19 measured shifts of the substrate's own top atoms by 0.07 eV on average, or 20% of their mean size (RPBE by 0.06 eV and PBEsol by 0.06 eV), and by 0.1 at most, and had the right sign in 15 of the 15 of 0.2 eV or more. It missed 34 binding energies by 0.20 eV on average, or 0.05% (RPBE by 0.26 eV and PBEsol by 0.27 eV), and by 0.7 at most. In a change of those from one species or surface to another it missed by 0.29 eV, or 23% of the changes' mean size. That met our own marks. It had no case like this one, with such a species on this sort of substrate, so these values' errors may be larger. The scale of Ta is set in a metallic crystal, and carries over to other materials less well. On such scales r²SCAN's binding energies of gases were off from measurements by -0.1 to +0.1 eV for Sn, -1.2 to -0.3 eV for Ti, -1.1 to -0.3 eV for Cr, +0.3 to +0.4 eV for Fe and +0.2 to +0.9 eV for Co (at most 0.3%), and no other element was tested. A distance between such a line and another element's has that error too, and shifts between like compounds should be surer. On the molecules by which we chose the PAW files, r²SCAN's shifts differed on average from those of all-electron PySCF, whose whole core relaxes, by 0.18 eV for Si (7%; 6 molecules; 0.11 eV in the final-state part alone), 0.03 eV for O (2%; 8 molecules; 0.05 eV in the final-state part alone), 0.05 eV for C (1%; 10 molecules; 0.03 eV in the final-state part alone), 0.19 eV for Ta (6%; 3 molecules; 0.07 eV in the final-state part alone) and 0.04 eV for N (1%; 8 molecules; 0.02 eV in the final-state part alone). In tests on Al, Cu or Ru, a line moved by 0.02 eV on average and 0.07 at most with the holes twice as far apart, at the same coverage (6 holes, in PBEsol); by 0.01 eV on average and 0.02 at most with a finer k-mesh (6 holes, in PBEsol); by 0.04 eV on average and 0.14 at most with a cutoff of 600 eV and exact projectors (6 holes, in r²SCAN). At the top of a tall species the holes' distance moved one by 0.11 eV. No thicker slab of a metal was tested. No shift of a surface species from a free molecule was checked against measurements, and such a one also has the error of the face's vacuum level. The lines are for this coverage, and include the field of the species in the other cells. In three PBEsol tests outside metals, a quarter of the coverage moved a line by 0.14 to 0.37 eV, or 14 to 27% of the species' change to the vacuum level. A line also depends on its structure: bonds 0.02 Å shorter moved one molecule's Hf 4f by 0.22 eV.", "substrate": {"about": "Its own lines are of a hole in a supercell of 128 atoms of the bulk crystal, at the slab's calculated lattice. The scales' crystals have lattices of their own, so even a pure metal's line can differ a little from the one that sets its scale.", "doubt": "Ta's levels in the clean slab's middle lie 0.8 eV higher than the bulk's, from the Fermi level in r²SCAN. So the slab is probably too thin, or too distorted, and its lines and shifts may be off by as much.", "binding_energy_eV": {"Ta 4f7/2": {"r²SCAN": 24.02, "RPBE": 23.92, "PBEsol": 23.89}, "N 1s": {"r²SCAN": 398.42, "RPBE": 398.45, "PBEsol": 398.64}}, "clean_face's_work_function_eV": {"r²SCAN": 3.28, "RPBE": 3.18, "PBEsol": 3.49}, "work_function_with_the_species_in_r²SCAN_eV": 2.43}, "lines": [{"line": "Si 2p3/2", "atom": "Si1", "which_is": "Si in Si(OEt)4, bonded to 4 O, and to N of the surface", "atoms_like_it_with_itself": 1, "bond_lengths_ang": {"O": [1.65, 1.7, 1.84, 1.85], "surface N": [1.74]}, "height_over_the_clean_face's_outermost_heavy_atom_ang": 1.8, "doubt": "With a hole in every cell the work function is under 2 eV, so the species probably draws too many electrons. In one such test, putting the holes twice as far apart cut those by 30%, and the line by 0.11 eV.", "binding_energy_eV": {"r²SCAN": 103.2, "RPBE": 103.02, "PBEsol": 102.91}, "shifts": [{"from": "free Si(OEt)4's Si bonded to 4 O", "eV": {"r²SCAN": -1.02, "RPBE": -1.11, "PBEsol": -0.96}, "initial-state_part_in_r²SCAN_eV": 1.52, "final-state_part_in_r²SCAN_eV": -2.54}], "in_r²SCAN": {"bader_charge_without_and_with_the_hole_e": [3.13, 3.0], "species'_gain_of_bader_electrons_with_the_hole": 0.77, "correction_for_the_hole's_images_already_included_eV": -0.02}}, {"line": "O 1s", "atom": "O2", "which_is": "O in Si(OEt)4, bonded to C and Si, and to Ta of the surface", "atoms_like_it_with_itself": 2, "bond_lengths_ang": {"C": [1.43], "Si": [1.84], "surface Ta": [2.21]}, "height_over_the_clean_face's_outermost_heavy_atom_ang": 1.6, "doubt": "With a hole in every cell the work function is under 2 eV, so the species probably draws too many electrons. In one such test, putting the holes twice as far apart cut those by 30%, and the line by 0.11 eV.", "binding_energy_eV": {"r²SCAN": 533.0, "RPBE": 532.91, "PBEsol": 532.99}, "shifts": [{"from": "free Si(OEt)4's O bonded to C and Si", "eV": {"r²SCAN": -1.28, "RPBE": -1.34, "PBEsol": -1.19}, "initial-state_part_in_r²SCAN_eV": 1.16, "final-state_part_in_r²SCAN_eV": -2.44}], "in_r²SCAN": {"bader_charge_without_and_with_the_hole_e": [-1.34, -0.81], "species'_gain_of_bader_electrons_with_the_hole": 0.42, "correction_for_the_hole's_images_already_included_eV": -0.02}}, {"line": "O 1s", "atom": "O3", "which_is": "O in Si(OEt)4, bonded to C and Si, and to Ta of the surface", "atoms_like_it_with_itself": 1, "bond_lengths_ang": {"C": [1.44], "Si": [1.7], "surface Ta": [2.23]}, "height_over_the_clean_face's_outermost_heavy_atom_ang": 1.6, "doubt": "With a hole in every cell the work function is under 2 eV, so the species probably draws too many electrons. In one such test, putting the holes twice as far apart cut those by 30%, and the line by 0.11 eV.", "binding_energy_eV": {"r²SCAN": 533.98, "RPBE": 533.84, "PBEsol": 533.9}, "shifts": [{"from": "free Si(OEt)4's O bonded to C and Si", "eV": {"r²SCAN": -0.3, "RPBE": -0.41, "PBEsol": -0.27}, "initial-state_part_in_r²SCAN_eV": 1.82, "final-state_part_in_r²SCAN_eV": -2.12}], "in_r²SCAN": {"bader_charge_without_and_with_the_hole_e": [-1.38, -0.81], "species'_gain_of_bader_electrons_with_the_hole": 0.39, "correction_for_the_hole's_images_already_included_eV": -0.03}}, {"line": "C 1s", "atom": "C4", "which_is": "C in Si(OEt)4, bonded to 2 H, O and C", "atoms_like_it_with_itself": 4, "bond_lengths_ang": {"H": [1.09, 1.1], "O": [1.43], "C": [1.51]}, "height_over_the_clean_face's_outermost_heavy_atom_ang": 2.5, "doubt": "With a hole in every cell the work function is under 2 eV, so the species probably draws too many electrons. In one such test, putting the holes twice as far apart cut those by 30%, and the line by 0.11 eV.", "binding_energy_eV": {"r²SCAN": 287.48, "RPBE": 287.33, "PBEsol": 287.24}, "shifts": [{"from": "free Si(OEt)4's C bonded to 2 H, O and C", "eV": {"r²SCAN": -1.24, "RPBE": -1.37, "PBEsol": -1.26}, "initial-state_part_in_r²SCAN_eV": 0.85, "final-state_part_in_r²SCAN_eV": -2.09}], "in_r²SCAN": {"bader_charge_without_and_with_the_hole_e": [0.53, -0.59], "species'_gain_of_bader_electrons_with_the_hole": 0.47, "range_of_the_like_atoms'_initial-state_shifts_from_this_one_eV": [-0.13, 0.42], "correction_for_the_hole's_images_already_included_eV": -0.03}}, {"line": "O 1s", "atom": "O5", "which_is": "O in Si(OEt)4, bonded to C and Si", "atoms_like_it_with_itself": 1, "bond_lengths_ang": {"C": [1.43], "Si": [1.65]}, "height_over_the_clean_face's_outermost_heavy_atom_ang": 3.4, "doubt": "With a hole in every cell the work function is under 2 eV, so the species probably draws too many electrons. In one such test, putting the holes twice as far apart cut those by 30%, and the line by 0.11 eV.", "binding_energy_eV": {"r²SCAN": 533.51, "RPBE": 533.38, "PBEsol": 533.4}, "shifts": [{"from": "free Si(OEt)4's O bonded to C and Si", "eV": {"r²SCAN": -0.77, "RPBE": -0.87, "PBEsol": -0.77}, "initial-state_part_in_r²SCAN_eV": 0.93, "final-state_part_in_r²SCAN_eV": -1.7}], "in_r²SCAN": {"bader_charge_without_and_with_the_hole_e": [-1.39, -0.81], "species'_gain_of_bader_electrons_with_the_hole": 0.53, "correction_for_the_hole's_images_already_included_eV": -0.09}}, {"line": "C 1s", "atom": "C6", "which_is": "C in Si(OEt)4, bonded to 3 H and C", "atoms_like_it_with_itself": 4, "bond_lengths_ang": {"H": [1.09, 1.09, 1.09], "C": [1.51]}, "height_over_the_clean_face's_outermost_heavy_atom_ang": 2.8, "doubt": "With a hole in every cell the work function is under 2 eV, so the species probably draws too many electrons. In one such test, putting the holes twice as far apart cut those by 30%, and the line by 0.11 eV.", "binding_energy_eV": {"r²SCAN": 286.04, "RPBE": 285.94, "PBEsol": 285.81}, "shifts": [{"from": "free Si(OEt)4's C bonded to 3 H and C", "eV": {"r²SCAN": -1.11, "RPBE": -1.26, "PBEsol": -1.14}, "initial-state_part_in_r²SCAN_eV": 0.89, "final-state_part_in_r²SCAN_eV": -2.0}], "in_r²SCAN": {"bader_charge_without_and_with_the_hole_e": [0.02, -1.12], "species'_gain_of_bader_electrons_with_the_hole": 0.47, "range_of_the_like_atoms'_initial-state_shifts_from_this_one_eV": [-0.11, 0.15], "correction_for_the_hole's_images_already_included_eV": -0.03}}, {"line": "Ta 4f7/2", "atom": "Ta7", "which_is": "surface Ta bonded to 5 N, and to O of the species", "atoms_like_it_with_itself": 3, "bond_lengths_ang": {"N": [2.18, 2.24, 2.25, 2.25, 2.31], "species O": [2.2]}, "height_over_the_clean_face's_outermost_heavy_atom_ang": -0.6, "binding_energy_eV": {"r²SCAN": 23.97, "RPBE": 23.83, "PBEsol": 23.79}, "shifts": [{"from": "the substrate's own line", "eV": {"r²SCAN": -0.05, "RPBE": -0.09, "PBEsol": -0.1}, "initial-state_part_in_r²SCAN_eV": -0.18, "final-state_part_in_r²SCAN_eV": 0.13}], "in_r²SCAN": {"bader_charge_without_and_with_the_hole_e": [1.86, 1.36], "range_of_the_like_atoms'_initial-state_shifts_from_this_one_eV": [-0.03, 0.03], "correction_for_the_hole's_images_already_included_eV": 0.0}}, {"line": "N 1s", "atom": "N8", "which_is": "surface N bonded to 5 Ta, and to Si of the species", "atoms_like_it_with_itself": 1, "bond_lengths_ang": {"Ta": [2.14, 2.18, 2.19, 2.35, 2.76], "species Si": [1.74]}, "height_over_the_clean_face's_outermost_heavy_atom_ang": 0.1, "binding_energy_eV": {"r²SCAN": 398.17, "RPBE": 398.23, "PBEsol": 398.39}, "shifts": [{"from": "the substrate's own line", "eV": {"r²SCAN": -0.25, "RPBE": -0.22, "PBEsol": -0.25}, "initial-state_part_in_r²SCAN_eV": -0.66, "final-state_part_in_r²SCAN_eV": 0.41}], "in_r²SCAN": {"bader_charge_without_and_with_the_hole_e": [-1.85, -1.53], "correction_for_the_hole's_images_already_included_eV": 0.0}}], "agreement_of_the_functionals": {"shifts_whose_sign_they_agree_on": 7, "shifts_whose_sign_they_disagree_on": 0, "other_shifts_within_0.1_eV_of_zero_in_one_or_more": 1, "their_mean_span": "0.11 eV, or 15% of the shifts' mean size"}, "clean_face's_top_atoms'_binding_energies_in_r²SCAN_eV": ["N bonded to 5 Ta, 0.0 Å deep: 397.65", "Ta bonded to 5 N, 0.7 Å deep: 23.85", "N bonded to 5 Ta, 0.6 Å deep: 397.33"], "structure": {"about": "In Å, with z along the outward normal. The atoms with lines are numbered, and the rest of the species and the slab's nearest atoms follow.", "cell_ang": [[12.409, 0.0, 0.0], [0.0, 12.409, 0.0], [0.0, 0.0, 21.0]], "atoms": ["Si1 0.00 0.00 0.00", "O2 1.48 1.07 -0.18", "O3 -1.16 1.22 -0.22", "C4 -2.08 -1.96 0.71", "O5 0.16 -0.22 1.62", "C6 -1.87 -3.44 0.98", "Ta7 -1.19 -1.70 -2.41", "N8 0.34 -0.33 -1.68", "O -1.12 -1.46 -0.22", "H -0.86 -3.64 1.34", "H -2.03 -4.02 0.07", "H -2.58 -3.79 1.73", "H -1.98 -1.39 1.64", "H -3.08 -1.78 0.31", "C 3.36 1.93 1.08", "C 1.89 2.06 0.77", "H 3.66 2.66 1.83", "H 3.60 0.93 1.45", "H 3.97 2.11 0.18", "H 1.29 1.93 1.67", "H 1.67 3.05 0.35", "C -2.12 3.05 1.03", "C -2.21 1.58 0.70", "H -2.26 3.66 0.13", "H -2.90 3.32 1.75", "H -1.15 3.29 1.46", "H -2.10 0.97 1.59", "H -3.16 1.34 0.22", "C 0.58 -1.56 3.56", "C 1.02 -1.23 2.16", "H -0.43 -1.96 3.57", "H 1.25 -2.30 4.00", "H 0.60 -0.66 4.19", "H 2.05 -0.86 2.15", "H 0.99 -2.12 1.52", "Ta 1.75 -1.70 -2.51", "Ta 1.71 1.23 -2.38", "Ta -1.20 1.28 -2.45", "N 0.33 -3.34 -2.20", "N -1.34 -1.59 -4.65", "N -2.89 -0.24 -2.38", "N -2.82 -3.34 -2.38", "N -2.82 2.88 -2.39", "N -9.07 2.89 -2.36", "Ta 0.32 -0.22 -4.43", "Ta -1.15 -4.97 -2.50", "N 0.30 -9.49 -2.24", "Ta 0.12 -3.30 -4.53", "Ta -7.39 1.42 -2.50", "Ta -1.16 -7.86 -2.51", "Ta -2.61 -3.32 -4.55", "Ta -4.53 1.40 -2.50", "N 3.40 -0.24 -2.36", "Ta -4.52 -1.87 -2.50", "Ta -3.05 -0.23 -4.56", "Ta 1.68 -7.85 -2.49", "N -5.93 2.87 -1.81", "N -2.88 -6.42 -2.35", "Ta -4.53 4.34 -2.50"]}, "run_times": ["the ground state of a slab in VASP, in PBEsol and then RPBE and then r²SCAN (129 atoms): 2,282 s on 16 vCPUs (AMD EPYC).", "a core hole of a slab in VASP, in PBEsol and then RPBE and then r²SCAN, 8 runs (129 atoms): 3,242 to 6,341 s each on 16 vCPUs (AMD EPYC, Intel Xeon)."]}